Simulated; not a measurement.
{"formula": "CuMgO2", "space_group": "P2_1/m", "property": "infrared spectrum", "method": {"name": "r²SCAN, from the harmonic vibrations at Γ and the Born charges, with those charges from Berry phases, and with the electronic permittivity in HSE06", "program": "dft", "known_error": "In our tests of r²SCAN on 200 measured infrared and Raman lines of 41 crystals, half of the frequencies were within 1.6% and nine in ten within 7%, soft ones worst, but no intensity was compared with a measurement; none of those tests was on a magnet."}, "notes": ["In our tests HSE06's electronic permittivity was 5% below the measured one in MnO, and 7 to 25% below PBEsol+U's in four oxides.", "By symmetry, the optical modes are 16Ag + 8Bg, seen in Raman spectra alone; and 7Au + 14Bu, seen in infrared spectra alone.", "Only a few kinds of bond are examined in naming a mode's motion, so it may also stretch others.", "The lines are at their harmonic, transverse frequencies. Stability away from Γ wasn't calculated. Intensities are areas, averaged over directions and for a mole of the formula as it's written. A relative one has the largest as 100, and is null where symmetry forbids the line. Brackets give the direction of the field that is absorbed. Only the main shares of the kinetic energy are given.", "The remaining notes are on the crystal's structure and ground state.", "r²SCAN can choose the wrong magnetic order, or give one to a crystal that really has none."], "caution": "Some of these results are doubtful; see the notes after them.", "structure": {"cell": {"a": 7.461, "b": 2.854, "c": 7.501, "beta": 97.56}, "sites": [["Cu", "2e", 0.0963, 0.25, 0.2126], ["Cu", "2e", 0.3102, 0.25, 0.942], ["Mg", "2e", 0.5437, 0.25, 0.6743], ["Mg", "2e", 0.8152, 0.25, 0.433], ["O", "2e", 0.022, 0.25, 0.6692], ["O", "2e", 0.3315, 0.25, 0.4583], ["O", "2e", 0.6106, 0.25, 0.2064], ["O", "2e", 0.763, 0.25, 0.8968]], "relaxed_in": "r²SCAN", "starting_structure": "a calculated one from the Alexandria database"}, "values": {"infrared_active_lines": 21, "strongest_line_cm-1": 478, "its_intensity_km_per_mol": 846, "total_intensity_km_per_mol": 2407, "highest_polar_longitudinal_frequency_cm-1": 717, "lines": [{"frequency_cm-1": 106, "symmetry": "Ag", "relative_intensity": null, "raman_active": true, "kinetic_energy": "Cu 84%"}, {"frequency_cm-1": 111, "symmetry": "Bu (⊥ b)", "relative_intensity": 0, "raman_active": false, "kinetic_energy": "Cu 81%"}, {"frequency_cm-1": 113, "symmetry": "Bg", "relative_intensity": null, "raman_active": true, "kinetic_energy": "Cu 81%, O 19%"}, {"frequency_cm-1": 117, "symmetry": "Ag", "relative_intensity": null, "raman_active": true, "kinetic_energy": "Cu 85%"}, {"frequency_cm-1": 140, "symmetry": "Ag", "relative_intensity": null, "raman_active": true, "kinetic_energy": "Cu 78%, O 18%"}, {"frequency_cm-1": 152, "symmetry": "Au (∥ b)", "relative_intensity": 0, "raman_active": false, "kinetic_energy": "Cu 79%, O 17%"}, {"frequency_cm-1": 155, "symmetry": "Bg", "relative_intensity": null, "raman_active": true, "kinetic_energy": "Cu 81%, O 16%"}, {"frequency_cm-1": 162, "symmetry": "Bu (⊥ b)", "relative_intensity": 2, "raman_active": false, "kinetic_energy": "Cu 51%, Mg 25%, O 23%"}, {"frequency_cm-1": 185, "symmetry": "Au (∥ b)", "relative_intensity": 0, "raman_active": false, "kinetic_energy": "Mg 50%, Cu 28%, O 23%"}, {"frequency_cm-1": 200, "symmetry": "Bu (⊥ b)", "relative_intensity": 0, "raman_active": false, "kinetic_energy": "Cu 45%, O 36%, Mg 18%"}, {"frequency_cm-1": 215, "symmetry": "Ag", "relative_intensity": null, "raman_active": true, "kinetic_energy": "Cu 43%, Mg 30%, O 27%"}, {"frequency_cm-1": 235, "symmetry": "Bg", "relative_intensity": null, "raman_active": true, "kinetic_energy": "Mg 76%, O 24%"}, {"frequency_cm-1": 237, "symmetry": "Ag", "relative_intensity": null, "raman_active": true, "kinetic_energy": "Cu 39%, Mg 38%, O 23%"}, {"frequency_cm-1": 278, "symmetry": "Bu (⊥ b)", "relative_intensity": 3, "raman_active": false, "kinetic_energy": "Mg 52%, Cu 28%, O 20%"}, {"frequency_cm-1": 280, "symmetry": "Au (∥ b)", "relative_intensity": 0, "raman_active": false, "kinetic_energy": "Mg 84%"}, {"frequency_cm-1": 282, "symmetry": "Bg", "relative_intensity": null, "raman_active": true, "kinetic_energy": "Mg 87%"}, {"frequency_cm-1": 296, "symmetry": "Bu (⊥ b)", "relative_intensity": 10, "raman_active": false, "kinetic_energy": "O 42%, Cu 29%, Mg 29%"}, {"frequency_cm-1": 297, "symmetry": "Ag", "relative_intensity": null, "raman_active": true, "kinetic_energy": "O 80%", "motion": "stretches Mg–O"}, {"frequency_cm-1": 305, "symmetry": "Ag", "relative_intensity": null, "raman_active": true, "kinetic_energy": "O 51%, Mg 33%, Cu 16%"}, {"frequency_cm-1": 317, "symmetry": "Bu (⊥ b)", "relative_intensity": 27, "raman_active": false, "kinetic_energy": "O 72%, Mg 16%", "motion": "stretches Mg–O"}, {"frequency_cm-1": 326, "symmetry": "Bu (⊥ b)", "relative_intensity": 4, "raman_active": false, "kinetic_energy": "Mg 60%, O 31%", "motion": "stretches Mg–O"}, {"frequency_cm-1": 342, "symmetry": "Ag", "relative_intensity": null, "raman_active": true, "kinetic_energy": "Mg 66%, O 32%", "motion": "stretches Mg–O"}, {"frequency_cm-1": 349, "symmetry": "Bg", "relative_intensity": null, "raman_active": true, "kinetic_energy": "O 91%", "motion": "stretches Cu–O"}, {"frequency_cm-1": 349, "symmetry": "Bu (⊥ b)", "relative_intensity": 5, "raman_active": false, "kinetic_energy": "O 89%"}, {"frequency_cm-1": 350, "symmetry": "Au (∥ b)", "relative_intensity": 3, "raman_active": false, "kinetic_energy": "O 91%", "motion": "stretches Cu–O"}, {"frequency_cm-1": 360, "symmetry": "Ag", "relative_intensity": null, "raman_active": true, "kinetic_energy": "O 61%, Mg 31%", "motion": "stretches Mg–O"}, {"frequency_cm-1": 372, "symmetry": "Ag", "relative_intensity": null, "raman_active": true, "kinetic_energy": "Mg 69%, O 29%", "motion": "stretches Mg–O"}, {"frequency_cm-1": 379, "symmetry": "Bu (⊥ b)", "relative_intensity": 22, "raman_active": false, "kinetic_energy": "O 73%, Mg 25%", "motion": "stretches Mg–O"}, {"frequency_cm-1": 434, "symmetry": "Ag", "relative_intensity": null, "raman_active": true, "kinetic_energy": "O 94%"}, {"frequency_cm-1": 442, "symmetry": "Bu (⊥ b)", "relative_intensity": 3, "raman_active": false, "kinetic_energy": "Mg 68%, O 23%"}, {"frequency_cm-1": 446, "symmetry": "Ag", "relative_intensity": null, "raman_active": true, "kinetic_energy": "Mg 69%, O 22%"}, {"frequency_cm-1": 449, "symmetry": "Au (∥ b)", "relative_intensity": 0, "raman_active": false, "kinetic_energy": "O 81%", "motion": "stretches Cu–O and Mg–O"}, {"frequency_cm-1": 453, "symmetry": "Bg", "relative_intensity": null, "raman_active": true, "kinetic_energy": "O 80%", "motion": "stretches Cu–O and Mg–O"}, {"frequency_cm-1": 467, "symmetry": "Bg", "relative_intensity": null, "raman_active": true, "kinetic_energy": "O 83%", "motion": "stretches Mg–O and Cu–O"}, {"frequency_cm-1": 468, "symmetry": "Bu (⊥ b)", "relative_intensity": 89, "raman_active": false, "kinetic_energy": "O 70%, Mg 19%", "motion": "stretches Mg–O and Cu–O"}, {"frequency_cm-1": 472, "symmetry": "Au (∥ b)", "relative_intensity": 2, "raman_active": false, "kinetic_energy": "O 83%", "motion": "stretches Mg–O and Cu–O"}, {"frequency_cm-1": 478, "symmetry": "Au (∥ b)", "relative_intensity": 100, "raman_active": false, "kinetic_energy": "O 70%, Mg 20%", "motion": "stretches Mg–O and Cu–O"}, {"frequency_cm-1": 510, "symmetry": "Ag", "relative_intensity": null, "raman_active": true, "kinetic_energy": "O 83%", "motion": "stretches Cu–O"}, {"frequency_cm-1": 514, "symmetry": "Bg", "relative_intensity": null, "raman_active": true, "kinetic_energy": "O 81%", "motion": "stretches Mg–O and Cu–O"}, {"frequency_cm-1": 530, "symmetry": "Bu (⊥ b)", "relative_intensity": 10, "raman_active": false, "kinetic_energy": "O 91%", "motion": "stretches Cu–O"}, {"frequency_cm-1": 542, "symmetry": "Ag", "relative_intensity": null, "raman_active": true, "kinetic_energy": "O 90%", "motion": "stretches Cu–O and Mg–O"}, {"frequency_cm-1": 594, "symmetry": "Bu (⊥ b)", "relative_intensity": 3, "raman_active": false, "kinetic_energy": "O 81%", "motion": "stretches Mg–O and Cu–O"}, {"frequency_cm-1": 594, "symmetry": "Ag", "relative_intensity": null, "raman_active": true, "kinetic_energy": "O 88%", "motion": "stretches Mg–O and Cu–O"}, {"frequency_cm-1": 610, "symmetry": "Bu (⊥ b)", "relative_intensity": 0, "raman_active": false, "kinetic_energy": "O 79%, Mg 18%", "motion": "stretches Mg–O"}, {"frequency_cm-1": 616, "symmetry": "Ag", "relative_intensity": null, "raman_active": true, "kinetic_energy": "O 77%, Mg 21%", "motion": "stretches Mg–O"}]}, "ground_state": {"method": "r²SCAN", "program": "dft", "energy_above_hull_meV_per_atom": 67, "magnetic_order": "antiferromagnetic"}, "notes_on_the_results": {"notes": ["The second strongest line, at 468 cm⁻¹, is 89% as strong as the strongest, so a small error could make them change places.", "The Born charges, as means over directions and each element's atoms, are 1.77 for Cu, 2.29 for Mg and −2.03 for O. A line's dipole needn't follow from the mean Born charges, since their principal values run from 1.22 to 2.55 for Cu, from 1.96 to 2.89 for Mg and from −2.74 to −1.17 for O.", "The remaining notes are on the crystal's structure and ground state.", "Another structure of this formula, one from the Materials Project in space group Cmme, lies 29 meV per atom below the crystal.", "Without a U, the gap in r²SCAN of a compound with moments on an open d shell can be several times too narrow."]}, "run_times": {"this_property": ["r²SCAN finite-difference Γ-point phonons with their ground state (32 atoms, 84 k-points, spin-polarised): 31 min on 16 vCPUs (Intel Xeon).", "r²SCAN single point with Berry-phase polarisation, 33 runs (32 atoms, 208 k-points, spin-polarised): 39 s to 4.1 min each on 16 vCPUs (Intel Xeon), summing to 85 min.", "HSE06 single point (32 atoms, 28 k-points, spin-polarised): 1.8 min on 16 vCPUs (Intel Xeon).", "HSE06 DFPT permittivity and Born charges with their ground state (32 atoms, 28 k-points, further k-points of its own for the field's response, spin-polarised): 18 min on 32 vCPUs (Intel Xeon).", "Together these used 41 vCPU-hours."]}}